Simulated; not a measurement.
{"formula": "Sr3CeTh2N6", "space_group": "C2/m", "property": "Bader charges", "method": {"name": "r²SCAN, with Bader's analysis of the density", "program": "our DFT code", "known_error": "In our tests on over 100 crystals, our DFT code's and VASP's mean charges of an element differed by 0.01 e in the median, and by about 0.3 e at most, in perchlorates, where our DFT code's match a calculation with all the electrons."}, "notes": ["A Bader charge is not an oxidation state: in a salt it's usually smaller, and in an alloy it also counts how the atoms share the space.", "Our own script averages the atoms' charges, and gives any maximum of the density on a bond between two like atoms of a non-metal or metalloid to those atoms.", "The values leave out spin–orbit coupling.", "The remaining notes are on the crystal's structure and ground state.", "The gap in r²SCAN is typically 20 to 30% too narrow, by our tests.", "With spin–orbit coupling a gap in r²SCAN is usually too narrow, so it needn't be nearer the real one than the gap without."], "structure": {"cell": {"a": 6.403, "b": 11.091, "c": 6.419, "beta": 109.4}, "sites": [["Sr", "2a", 0, 0, 0], ["Sr", "4g", 0, 0.3355, 0], ["Ce", "2d", 0, 0.5, 0.5], ["Th", "4h", 0, 0.1668, 0.5], ["N", "4i", 0.2404, 0, 0.7093], ["N", "8j", 0.2343, 0.3354, 0.7095]], "relaxed_in": "r²SCAN", "starting_structure": "a calculated one from the Alexandria database"}, "values": {"mean_charges_e": {"Sr": 1.44, "Ce": 1.99, "Th": 2.34, "N": -1.83}, "mean_basin_volumes_Å3": {"Sr": 17.9, "Ce": 17.3, "Th": 19.4, "N": 17.5}}, "ground_state": {"method": "r²SCAN", "program": "our DFT code", "energy_above_hull_meV_per_atom": 3, "magnetic_order": "none"}, "run_times": {"this_property": ["Our DFT code, r²SCAN single point with Bader charges (12 atoms, 192 k-points): 66 s on 4 vCPUs (Intel Xeon)."]}}